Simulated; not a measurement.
{"property": "binding of a point defect to a dislocation", "host": "GaN", "host_structure": "wurtzite", "dislocation": "threading edge (a-type) dislocation", "burgers_vector": "1/3⟨11-20⟩, 3.18 Å long", "line": "[0001]", "glide_plane": "{1-100}", "form": "5/7 ring (rings as seen along the line)", "defect": "Mg in place of Ga", "series": ["Substitutes for Ga, and its vacancy, at the threading edge (a-type) dislocation (5/7 ring) in GaN, by defect", "Mg in place of Ga at the dislocations of GaN, by dislocation"], "definition": "The defect's energy in the perfect crystal less that at its best place found at the core, each over the same cell without it, so that a positive value means attraction. The defect is defined by the atoms added and removed, and may take any shape. The main value has the Fermi level 51% of the way up each method's own gap, which is about as near to the middle as the clean cores stay neutral in HSE06, and on each side the charge that HSE06 makes stable there, among those found. The cores' own bands keep their filling.", "cell": "A periodic cell of 680 atoms, 10.4 Å long along the line, has two straight dislocations of opposite sign. Each lies 17 Å from the nearest other, and the cell was strained to cancel its mean stress, except along the line. One dislocation takes the defect.", "method": "Plane-wave PAW DFT in our DFT code, at 0 K, with no vibrations or spin–orbit coupling. Every run has a cutoff of 330 eV (the middle of its fade, and below the program's default for many elements) and Gaussian smearing of 0.01 eV. r²SCAN relaxed the structures, at its own lattice. The values in HSE06 and a dielectric-dependent r²SCAN hybrid (18.4% exact exchange, which is 1/ε∞ in r²SCAN) are single points on those. Each supercell's energy follows our DFT code's search for lower electronic states, magnetic ones included. The reference is a perfect supercell of 672 atoms with the same length along the line. Forces are under 0.02 eV/Å, at the k-point (¼, ¼, ¼). Charged cells have Kumagai and Oba's correction, with r²SCAN's static permittivity (a mean of 9.9), and the two cells are aligned by the potential at the atoms farthest from the cores. A charge counts only where our own test finds its carriers bound to the defect, and not spread through the cell or along a core. A carrier that only a hybrid's own relaxation would trap is missed.", "search": "At the core the learned potential PET-MAD made 62 relaxations, from unlike sites and from random leaps. At each charge of the main search another learned potential relaxed 40 starts. DFT relaxed 21 structures: the lowest of those and some sites picked for their strain or bonding, and at other charges its own lowest and some with a bond opened. The perfect crystal was searched likewise, with 4 in DFT.", "known_errors": "This kind of calculation missed its small check against measurements. In Si, r²SCAN binds neutral O 44% and neutral B 90% more strongly than measured, and neutral Au 53% more weakly, though measurements average over sites. A weaker check of sites, mostly against images of nitride alloys, passed with 9 of 10: in eight cases in GaN, AlN and diamond (four from one experiment) r²SCAN puts the solute on the observed side of the core, as its size alone would, and in GaN it picks the dislocation that gathers more Al, but not the one that gathers more Mg. Binding energies in other hosts, and the charge levels, are unchecked. In 15 repeats, a cell with 1.8 times the atoms changed r²SCAN's binding by 0.025 eV (3%) on average, and by up to 0.08 eV (20%) for a charged dopant in GaAs. In 5, a longer line changed it by 0.016 eV (1%) on average. In 29 random cases, two searches from different seeds, one twice as wide and neither with exchanges of atoms, gave main values within 0.05 eV in 25. For a vacancy and an interstitial in SiC they differed by 0.6 and 0.7 eV (19 and 66%). In 6 cases the energy at some charge differed by over 0.1 eV, so the other charges and the levels are less sure. On 67 bindings in 14 semiconductors, r²SCAN in VASP differed by 0.024 eV (2%) on average, and at most by 0.18 eV (43%), for Cu in InP. That leaves out five in which VASP ended in another spin state, and those in which it gave no value. In 58 tests of r²SCAN, PBEsol and RPBE on small cells, these settings gave forces within 0.5% of those at 600 eV with the default cores.", "doubts": ["Some of these results are doubtful; see the notes after them."], "charge": {"at_the_core": 0, "in_the_perfect_crystal": -1}, "binding_energy_eV": {"r²SCAN": 0.9, "HSE06": 0.99, "dielectric-dependent r²SCAN hybrid": 1.03}, "agreement": "All find attraction. They span 0.13 eV, or 13% of their mean size.", "by_charge": {"+3": {"r²SCAN at the core": "changes the other dislocation's bonds, probably by passing carriers to it", "r²SCAN in the perfect crystal": "not calculated"}, "+1": {"r²SCAN at the core": "4 N at 2.08–2.18 Å, 0.0 μB, but not stable while the clean core is neutral, so the core itself may hold these carriers", "r²SCAN in the perfect crystal": "leaves holes in a band"}, "0": {"r²SCAN at the core": "4 N at 2.09–2.18 Å, 1.0 μB", "r²SCAN in the perfect crystal": "4 N at 2.04–2.05 Å, 1.0 μB", "binding_eV": {"r²SCAN": 2.03, "HSE06": 2.52}}, "−1": {"r²SCAN at the core": "4 N at 2.10–2.18 Å, 0.0 μB", "r²SCAN in the perfect crystal": "4 N at 2.04–2.05 Å, 0.0 μB", "binding_eV": {"r²SCAN": 0.81, "HSE06": 0.81}}}, "charge_levels": {"about": "Transitions between the charges that count, in eV above the perfect crystal's valence edge, so with no shallow, hydrogen-like ones. HSE06 has only the charges that r²SCAN makes stable in or near its gap, at the core or in the crystal. The core's are given only within the window in which the clean core stays neutral, as judged by the clean array's bands and by opening a bond to trap two carriers, with like trials of one.", "r²SCAN": {"crystal's_gap": 2.37, "in_the_perfect_crystal": {"0/−1": 0.07}, "window": [1.14, 1.99], "at_the_core": {"0/−1": 1.29}, "binding_eV_with_the_Fermi_level_at_the_window's_ends": [0.96, 0.81]}, "HSE06": {"crystal's_gap": 3.21, "in_the_perfect_crystal": {"0/−1": 0.11}, "window": [1.6, 2.8], "at_the_core": {"0/−1": 1.82}, "binding_eV_with_the_Fermi_level_at_the_window's_ends": [1.03, 0.81]}}, "by_place": {"about": "r²SCAN's binding at each unlike place that it relaxed, with the charge −1 there and in the perfect crystal.", "columns": ["x from the core's middle (Å)", "y", "the clean site's volume (% over the crystal's)", "nearest atoms", "binding (eV)"], "rows": [[0.1, 3.7, 14.3, "4 N at 2.10–2.18 Å", 0.81], [-1.8, 3.0, 10.7, "4 N at 2.06–2.21 Å", 0.71], [-2.1, 1.2, 4.9, "4 N at 2.05–2.13 Å", 0.45], [-1.8, 3.0, 10.7, "4 N at 2.07–2.21 Å", 0.31], [-13.5, 0.7, 0.1, "4 N at 2.03–2.05 Å", -0.03, "between the dislocations"], [0.1, -4.7, -6.9, "4 N at 1.96–2.00 Å", -0.5], [-1.3, -0.1, 12.8, "3 N + 1 Ga at 1.96–2.34 Å", -1.31]]}, "structures_in_r²SCAN": {"about": "Of the main states. Atoms are given in Å from the guest, with z along the line, and at the core y normal to {1-100}. The crystal's nearest neighbours are 1.95 Å apart. A Löwdin charge depends on its basis, and suits only a comparison of the two places.", "clean_core": {"period_ang": 5.18, "in_5.18_ang_of_line": {"rings_of_3_4_5_or_7_atoms": {"4": 1, "5": 2, "7": 2}, "atoms_without_their_four_usual_neighbours": {"Ga bonded to 1 Ga and 3 N": 2, "N bonded to 3 Ga and 1 N": 2}}, "shortest_and_longest_bonds_ang": {"Ga–N": [1.87, 2.1], "Ga–Ga": [2.23, 2.23], "N–N": [1.57, 1.57]}, "least_and_greatest_bond_angle_deg": [81, 135]}, "at_the_core": {"ang_from_the_core's_middle": 3.7, "side": "away from the extra half-plane (stretched)", "clean_site's_Voronoi_volume_percent_over_the_crystal's": 14.3, "clean_site's_neighbours": {"N": 4}, "electron's_potential_energy_at_the_clean_site_over_the_far_atoms'_eV": -0.39, "nearest_atoms": "4 N at 2.09–2.18 Å", "ang_off_its_site": 0.06, "host_atoms_that_moved_over_0.3_bonds": 0, "Lowdin_charge_e": 1.62, "moment_added_to_the_cell_muB": 1.0, "atoms": ["Mg 0.00 0.00 0.00", "N 0.00 2.00 -0.60", "N 0.00 -0.04 2.11", "N 1.96 -0.74 -0.59", "N -1.95 -0.76 -0.59", "N 0.00 -0.03 -3.13", "Ga 0.00 1.90 -2.53", "Ga 0.00 1.86 2.63", "Ga 1.91 -0.73 -2.53", "Ga -1.91 -0.75 -2.53", "Ga -1.66 2.83 0.03", "Ga 1.67 2.83 0.03", "Ga 1.83 -0.71 2.65", "Ga -1.83 -0.72 2.65", "Ga 2.21 -2.52 0.04", "Ga -2.21 -2.54 0.04"]}, "in_the_perfect_crystal": {"nearest_atoms": "4 N at 2.04–2.05 Å", "ang_off_its_site": 0.03, "host_atoms_that_moved_over_0.3_bonds": 0, "Lowdin_charge_e": 1.64, "moment_added_to_the_cell_muB": 0.0, "charge_correction_eV": 0.05, "atoms": ["Mg 0.00 0.00 0.00", "N 0.00 1.93 -0.65", "N 1.67 -0.97 -0.65", "N -1.67 -0.97 -0.65", "N 0.00 0.00 2.05", "Ga 0.00 1.85 -2.56", "Ga 1.60 -0.92 -2.56", "Ga -1.60 -0.92 -2.56", "Ga -1.58 2.76 0.01", "Ga 1.58 2.76 0.01", "Ga 3.18 -0.01 0.01", "Ga -3.18 -0.01 0.01", "Ga -1.60 -2.75 0.01", "Ga 1.60 -2.75 0.01", "Ga 0.00 1.82 2.61", "Ga 1.58 -0.91 2.61", "Ga -1.58 -0.91 2.61", "N 0.00 0.00 -3.20"]}}, "notes_on_the_results": {"doubts": ["r²SCAN binds neutral Mg 23% more strongly to the edge's 5/7 core than to the mixed core, but an atom probe found about 16 times more Mg at a mixed dislocation than at an edge one (Yi et al., 2020, with one of each). That Mg had diffused along the cores, so their diffusivities count too."]}, "run_times": ["r²SCAN relaxation of the host alone in the dipole's cell, with a search for lower electronic states, in our DFT code (680 atoms): 716 s on 32 vCPUs (AMD EPYC).", "a search of a defect's sites and shapes, with the learned potential PET-MAD, 2 runs (672 to 680 atoms): 170 to 296 s each on 16 vCPUs (AMD EPYC, Intel Xeon).", "r²SCAN relaxation of the defect in the dipole's cell, with a search for lower electronic states, in our DFT code, 16 runs (680 atoms): 699 to 10,146 s each on 32 vCPUs (AMD EPYC).", "relaxations with a learned potential, and not DFT, 7 runs (672 to 680 atoms): 7 to 22 s each on one shared H100.", "r²SCAN relaxation of the defect in the dipole's cell, with a search for lower electronic states, in our DFT code, 5 runs (680 atoms): 87 to 503 s each on one H100.", "HSE06 single point of the defect in the dipole's cell, with a search for lower electronic states, in our DFT code (680 atoms): 85 s on one H200.", "HSE06 single point of the host alone in the dipole's cell, with a search for lower electronic states, in our DFT code (680 atoms): 82 s on one H200.", "HSE06 single point of the defect in the dipole's cell, with a search for lower electronic states, in our DFT code, 2 runs (680 atoms): 90 to 118 s each on one H100.", "r²SCAN relaxation of carriers that the clean core traps, in the dipole's cell, with a search for lower electronic states, in our DFT code, 8 runs (680 atoms): 849 to 7,930 s each on 32 vCPUs (AMD EPYC, Intel Xeon).", "HSE06 single point of carriers that the clean core traps, in the dipole's cell, with a search for lower electronic states, in our DFT code (680 atoms): 81 s on one H200.", "HSE06 single point of carriers that the clean core traps, in the dipole's cell, with a search for lower electronic states, in our DFT code, which lacked memory, which ended unfinished, 2 runs: 1,115 to 1,373 s each on 60 vCPUs (Intel Xeon).", "HSE06 single point of carriers that the clean core traps, in the dipole's cell, with a search for lower electronic states, in our DFT code (680 atoms): 106 s on one H100.", "HSE06 single point of carriers that the clean core traps, in the dipole's cell, with a search for lower electronic states, in our DFT code (680 atoms): 3,462 s on 32 vCPUs (Intel Xeon).", "dielectric-dependent r²SCAN hybrid single point of the defect in the dipole's cell, with a search for lower electronic states, in our DFT code (680 atoms): 128 s on one H200.", "dielectric-dependent r²SCAN hybrid single point of the host alone in the dipole's cell, with a search for lower electronic states, in our DFT code (680 atoms): 101 s on one H200.", "r²SCAN relaxation of the host alone in the perfect supercell, with a search for lower electronic states, in our DFT code (672 atoms): 531 s on 32 vCPUs (AMD EPYC).", "r²SCAN relaxation of the defect in the perfect supercell, with a search for lower electronic states, in our DFT code, 4 runs (672 atoms): 690 to 1,474 s each on 32 vCPUs (AMD EPYC).", "HSE06 single point of the defect in the perfect supercell, with a search for lower electronic states, in our DFT code (672 atoms): 110 s on one H100.", "HSE06 single point of the host alone in the perfect supercell, with a search for lower electronic states, in our DFT code (672 atoms): 81 s on one H100.", "HSE06 single point of the defect in the perfect supercell, with a search for lower electronic states, in our DFT code (672 atoms): 88 s on one H200.", "dielectric-dependent r²SCAN hybrid single point of the defect in the perfect supercell, with a search for lower electronic states, in our DFT code (672 atoms): 106 s on one H200.", "dielectric-dependent r²SCAN hybrid single point of the host alone in the perfect supercell, with a search for lower electronic states, in our DFT code (672 atoms): 99 s on one H200."]}